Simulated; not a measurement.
{"formula": "AgIn5Ga4", "space_group": "P4/mmm", "property": "electric field gradients and quadrupole couplings", "method": {"name": "r²SCAN", "program": "dft", "known_error": "In our tests on 74 crystals, 83 quadrupole couplings of various elements lay typically 10% from the measured ones, and within 25% four times in five, though small ones can be far off."}, "notes": ["The gradients are for atoms at rest. Vzz is the tensor's principal value of largest size. A coupling is the size of eQVzz/h, for the isotope's tabulated quadrupole moment Q (Stone, IAEA, INDC(NDS)-0833, 2021). A site's number counts its element's sites in the structure's order.", "Spin–orbit coupling is left out, which can move the gradients at and beside In. In our tests it moved some heavy elements' by next to nothing, and Bi's in Bi₂Se₃ by over half.", "At Ag, In1 and In2, a coarser mesh of k-points may change the gradient by up to a quarter, or by 0.04 × 10²¹ V/m² where it is small."], "caution": "Some of these results are doubtful; see the notes after them.", "values": {"sites": {"Ag": {"Vzz_1e21_V_per_m2": -0.31, "asymmetry": 0.0}, "In1": {"Vzz_1e21_V_per_m2": 1.29, "asymmetry": 0.0, "isotope": "115In", "quadrupole_coupling_size_MHz": 24.1, "highest_NQR_line_MHz": 4.02}, "In2": {"Vzz_1e21_V_per_m2": 0.2, "asymmetry": 0.0, "isotope": "115In", "quadrupole_coupling_size_MHz": 3.76, "highest_NQR_line_MHz": 0.627}, "In3": {"Vzz_1e21_V_per_m2": null}, "Ga1": {"Vzz_1e21_V_per_m2": -0.68, "asymmetry": 0.0, "Vzz_axis": "along c", "isotope": "69Ga", "quadrupole_coupling_size_MHz": 2.83, "highest_NQR_line_MHz": 1.41}, "Ga2": {"Vzz_1e21_V_per_m2": -0.82, "asymmetry": 0.0, "Vzz_axis": "along c", "isotope": "69Ga", "quadrupole_coupling_size_MHz": 3.39, "highest_NQR_line_MHz": 1.7}}}, "structure": {"cell": {"a": 3.173, "c": 21.663}, "sites": [["Ag", "1a", 0, 0, 0], ["In", "1d", 0.5, 0.5, 0.5], ["In", "2h", 0.5, 0.5, 0.0944], ["In", "2h", 0.5, 0.5, 0.2981], ["Ga", "2g", 0, 0, 0.1957], ["Ga", "2g", 0, 0, 0.3984]], "relaxed_in": "r²SCAN", "starting_structure": "a calculated one from the Alexandria database"}, "ground_state": {"method": "r²SCAN", "program": "dft", "energy_above_hull_meV_per_atom": 107, "magnetic_order": "none"}, "notes_on_the_results": {"notes": ["In 10²¹ V/m², Vzz comes out as +0.69 (asymmetry 0.00) at In3. That isn't given as a value, since it changes much with the k-points.", "At Ga1, a coarser mesh of k-points changes the gradient by 9%.", "At Ga2, a coarser mesh of k-points changes the gradient by 12%.", "By Löwdin's projections, Ga1's p orbital along the axis of Vzz holds 0.57 electrons, and the two across it 0.56 each on average; Ga2's p orbital along the axis of Vzz holds 0.60 electrons, and the two across it 0.57 each on average. These counts move charge from anions to cations, so they compare only between sites with like neighbours, and to about 0.03 electron. In our tests an imbalance of under 0.2 electron followed the gradient poorly."]}, "run_times": {"this_property": ["r²SCAN single point with electric field gradients (10 atoms, 1,944 k-points): 13 s on 16 vCPUs (AMD EPYC).", "r²SCAN single point with electric field gradients (10 atoms, 784 k-points): 50 s on 4 vCPUs (AMD EPYC).", "r²SCAN single point (10 atoms, 484 k-points): 27 s on 4 vCPUs (AMD EPYC).", "Together these used 8.6 vCPU-minutes."]}}